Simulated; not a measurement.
{"formula": "SrNb2V2O11", "space_group": "R-3m", "property": "relaxed structure and formation energy", "method": {"name": "r²SCAN", "program": "dft", "known_error": "On oxides and halides in our tests, it missed measured formation enthalpies by 0.07 eV per atom and volumes by 1% on average. Its competing phases and elements may have used any of our builds. Put on one zero, their energies agreed within 0.13 meV per atom in nine of ten, but about one magnetic run in fifty ended in another state."}, "notes": ["A learned potential took the relaxation's first steps, and DFT finished it. No distortion of lower symmetry was looked for, except any that an order of spins or orbitals brings, so the crystal may be unstable against one.", "The hull is built from a list of measured and predicted phases of these elements, in the same method. Most of those were relaxed by a learned potential and then loosely by DFT, which in a few left the potential's cell as it was.", "In our tests the cohesive energies of 22 transition metals missed by 0.4 eV per atom on average, and a compound carries its elements' errors in proportion.", "A label such as O1 counts that element's sites, in the structure's order.", "The formation energy is relative to fcc Sr (ferromagnetic in r²SCAN, unlike the real metal; the moments lower that metal by about 8 meV per Sr atom), bcc Nb, bcc V and O₂ molecules.", "Our list of phases has no other structure of this formula, so none was compared.", "In our tests on thirteen oxides of pentavalent V, the gap in r²SCAN was from 13% narrower than the measured one to 30% wider, and more often wider."], "values": {"formation_energy_eV_per_atom": -2.863, "energy_above_hull_meV_per_atom": 5, "cohesive_energy_eV_per_atom": 6.32, "band_gap_eV": 2.62, "gap_is_direct": true, "least_direct_gap_eV": 2.62, "density_g_per_cm3": 3.82, "volume_Å3_per_atom": 14.99, "magnetic_order": "none", "dimensions_of_bonding": 3, "is_polar": false, "nearest_neighbours_Å": {"V–O": 1.63, "Nb–O": 1.9, "Sr–O": 2.63}, "neighbours": {"Sr": "12 O (6 at 2.63 and 6 at 3.20 Å)", "Nb": "6 O (3 at 1.90 and 3 at 2.06 Å) [NbO₆ octahedron, angles 81 to 94°]", "V": "4 O (1 at 1.63 and 3 at 1.74 Å) [VO₄ tetrahedron]", "O1": "1 V at 1.63 Å and 3 Sr at 3.20 Å", "O2": "2 Nb at 1.90 Å (180° apart)", "O3": "1 V at 1.74 Å, 1 Nb at 2.06 Å (V–O–Nb 156°) and 1 Sr at 2.63 Å"}, "shortest_distances_of_other_pairs_Å": {"Sr–Nb": 3.48, "Sr–V": 3.58, "Nb–V": 3.71, "Nb–Nb": 3.8}, "lowest_mixture_of_other_formulas": [{"formula": "NbVO5", "space_group": "Pnma", "share_of_atoms": 0.583, "formation_energy_eV_per_atom": -2.718, "structure_is_from": "the Materials Project"}, {"formula": "Sr2V2O7", "space_group": "P-1", "share_of_atoms": 0.229, "formation_energy_eV_per_atom": -3.033, "structure_is_from": "the Materials Project"}, {"formula": "SrNb2O6", "space_group": "P2_1/c", "share_of_atoms": 0.188, "formation_energy_eV_per_atom": -3.131, "structure_is_from": "the Materials Project"}], "energy_above_that_mixture_meV_per_atom": 5}, "measured": ["Measured on SrNb2V2O11 (Cm): band gap 2.01 eV (powder, UV-vis diffuse reflectance)."], "structure": {"cell": {"a": 5.548, "c": 26.999}, "sites": [["Sr", "3a", 0, 0, 0], ["Nb", "6c", 0, 0, 0.1289], ["V", "6c", 0, 0, 0.3929], ["O", "6c", 0, 0, 0.3325], ["O", "9d", 0.5, 0, 0.5], ["O", "18h", 0.1607, 0.8393, 0.0787]], "relaxed_in": "r²SCAN", "before_relaxation": {"source": "a calculated one, made by putting other elements into a structure from the Materials Project or the Crystallography Open Database and relaxing it with the learned potential PET-OMat", "space_group": "R-3m", "cell": {"a": 5.647, "c": 27.357}, "sites": [["Sr", "3a", 0, 0, 0], ["Nb", "6c", 0, 0, 0.129], ["V", "6c", 0, 0, 0.3932], ["O", "6c", 0, 0, 0.3324], ["O", "9d", 0.5, 0, 0.5], ["O", "18h", 0.1602, 0.8398, 0.0787]]}}, "notes_on_the_results": {"notes": ["Through its 12 O, Sr shares faces with 2 Nb, and edges with 6 Sr and 6 V. Through its 6 O, Nb shares a face with 1 Sr, and corners with 3 Nb (Nb–O–Nb 180°) and 3 V. Through its 4 O, V shares edges with 3 Sr, and corners with 3 Nb.", "No moments survive from a start with parallel spins.", "The band gap is direct, at Γ. The valence bands are as high at the zone-boundary point k = (0, 0, 1.5), to within 0.01 eV. Here k is in the reciprocal axes of the conventional cell."]}, "run_times": {"relaxation_and_ground_state": ["r²SCAN single point, 2 runs (16 atoms): 12 s (32 k-points, spin-polarised) and 14 s (196 k-points) on 4 vCPUs.", "r²SCAN relaxation (16 atoms, 32 k-points, 6 steps): 18 s on 4 vCPUs (AMD EPYC).", "r²SCAN single point with band energies, 2 runs (16 atoms, 32 k-points): 6 s (bands at 6 k-points) and 13 s (bands at 35 k-points) on 4 vCPUs.", "Together these used 4.2 vCPU-minutes."]}}